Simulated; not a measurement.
{"formula": "Cs2Sr3Br8", "space_group": "C2/m", "property": "effective masses", "method": {"name": "r²SCAN+rVV10 without spin–orbit coupling or phonons, as the bare bands' conductivity masses, averaged over each edge's carriers at 300 K", "program": "The DFT code and BoltzTraP2 26.3.1", "known_error": "We have no test on bands as narrow as its holes', whose masses depend strongly on the functional, and whose real carriers often hop as small polarons, while in our tests the electrons' masses of 12 semiconductors were 8% off HSE06's."}, "notes": ["A carrier's mass is the harmonic mean over directions.", "The distance to the next band is the least at one k-point, among the states within 0.1 eV of the edge.", "Values are capped at 50 mₑ. A heavier mass is only rough, and the interpolation's noise can make it far too light.", "Coordinates of k are in the reciprocal axes of the conventional cell.", "The remaining notes are on the crystal's structure and ground state.", "The gap of a halide in r²SCAN+rVV10 is typically 25 to 35% too narrow, by our tests."], "structure": {"cell": {"a": 17.058, "b": 9.123, "c": 7.814, "beta": 108.85}, "sites": [["Cs", "4i", 0.2694, 0, 0.8333], ["Sr", "2a", 0, 0, 0], ["Sr", "4h", 0, 0.2588, 0.5], ["Br", "4i", 0.0994, 0, 0.4056], ["Br", "4i", 0.3847, 0, 0.5284], ["Br", "8j", 0.1041, 0.2265, 0.8937]], "relaxed_in": "r²SCAN+rVV10", "starting_structure": "a calculated one from the Alexandria database"}, "values": {"electron_mass_mₑ": 0.43, "electron_masses_by_direction_mₑ": {"along b": 0.39, "at 5° from c": 0.43, "at 5° from the normal to the bc plane": 0.46}, "electron_density_of_states_mass_mₑ": 0.42, "effective_density_of_conduction_states_at_300_K_per_cm3": 6.8e+18, "conduction_bottom_at": "Γ", "distance_to_the_next_conduction_band_eV": 0.83, "hole_mass_mₑ": 8.4, "hole_masses_by_direction_mₑ": {"along b": 4.0, "at 4° from c": 12, "at 4° from the normal to the bc plane": "over 50"}, "hole_density_of_states_mass_mₑ": 8.9, "effective_density_of_valence_states_at_300_K_per_cm3": 6.6e+20, "valence_top_at": "zone-boundary point k = (0.5, 0.5, −0.5)", "distance_to_the_next_valence_band_eV": 0.0}, "ground_state": {"method": "r²SCAN+rVV10", "program": "dft", "energy_above_hull_meV_per_atom": 70, "magnetic_order": "none"}, "notes_on_the_results": {"notes": ["Holes, whose edge lies at the zone-boundary point k = (0.5, 0.5, −0.5): 3.95 mₑ along b, 12.0 at 4° from c and 52 at 4° from the normal to the bc plane, with a harmonic mean of 8.44. Their density-of-states mass, with all bands and valleys, is 8.86 mₑ. At the edge's own wavevector, the next band lies 0.13 eV lower. Among the states within 0.1 eV of the edge, that vertical distance falls to zero."]}, "run_times": {"this_property": ["r²SCAN+rVV10 single point with band energies, 5 runs (13 atoms, 24 k-points): from 6 s (bands at 33 k-points) to 23 s (bands at 320 k-points) on 16 vCPUs (AMD EPYC), summing to 82 s.", "BoltzTraP2, band interpolation and Boltzmann transport (13 atoms, 10 bands, 420 irreducible k-points): 4 s on 4 vCPUs (AMD EPYC).", "Together these used 22 vCPU-minutes."]}}